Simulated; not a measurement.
{"formula": "V5Ga", "space_group": "Cmmm", "property": "magnetocrystalline anisotropy and orbital moments", "method": {"name": "r²SCAN with spin–orbit coupling, in the projected form, by second variation, summed by tetrahedra", "program": "dft", "known_error": "On 20 ferromagnetic metals in our tests, given their measured structures and orders, it had the measured easy direction for 16 and the anisotropy constant within a factor of two for 10, but another order can reverse its sign. r²SCAN has no unique form for spins that can tilt. On 60 random magnets with small cells, in the DFT code but with smearing, older PAW data and coarser k-meshes, the spin–orbit part in its multicollinear form, which we trust less, differed from the projected form's by a median of 21%, and had the other sign for 6. In the projected form, second variation came within 10% of self-consistent runs for 56 of the 58 of those that had both."}, "notes": ["In the calculated order, spins are opposed in all of the V2–V2 pairs at 2.83 Å and in all of the V1–V2 pairs at 3.06 Å. An element's sites are numbered as they come in the structure. The real crystal's pattern can be another.", "The anisotropy is for 0 K, and includes the dipolar energy. We haven't tested the orbital moments against measurements.", "The remaining notes are on the crystal's structure and ground state.", "r²SCAN can give a metal moments that are too large, or that the real one lacks, and can choose the wrong order."], "values": {"anisotropy_constant_MJ_per_m3": 0.032, "anisotropy_energy_meV_per_magnetic_atom": 0.0055, "easy_axis": "a", "hard_axis": "b", "direction_is_clear_of_the_k_point_error": true, "orbital_moments_μB": {"spins along a": {"V1": -0.019, "V2": -0.015}, "spins along c": {"V1": -0.02, "V2": -0.015}}}, "structure": {"cell": {"a": 4.26, "b": 12.501, "c": 3.088}, "sites": [["V", "2a", 0, 0, 0], ["V", "4i", 0, 0.3246, 0], ["V", "4j", 0, 0.1624, 0.5], ["Ga", "2c", 0.5, 0, 0.5]], "relaxed_in": "r²SCAN", "starting_structure": "a calculated one from the Alexandria database"}, "ground_state": {"method": "r²SCAN", "program": "dft", "energy_above_hull_meV_per_atom": 25, "magnetic_order": "antiferromagnetic"}, "notes_on_the_results": {"notes": ["Spin–orbit coupling is added to the collinear state by second variation. In r²SCAN the spin moments within atomic spheres are V1 ±1.38, V2 ±1.16 μB.", "The easiest direction is a. Spins along c cost 0.0055 meV per magnetic atom more, and along b, the hardest, 0.0093. The barrier between the first two is K = 0.0319 MJ/m³, to within about 0.0047 from the k-points and how they are summed.", "In meV per magnetic atom, the energy along c less that along a is made of +0.0090 from spin–orbit coupling in second variation with smearing, −0.0016 from removing the smearing and −0.0020 from the dipolar fields between the atoms (without a sample's shape). Half the change in each element's spin–orbit energy is V +0.0070, Ga +0.0021. That splits what two elements cause together equally between them, and would add up to the first part if second order were exact.", "Orbital moments are means over a site's atoms, projected on orthogonalised (Löwdin) atomic orbitals, in second variation, and positive where parallel to the atom's spin.", "The dipolar part is summed over the spin density of the run without spin–orbit coupling. It leaves out each atom's field on itself, taking an atom to be all the points that lie nearest to it. With touching spheres as the atoms, it would be −0.0019 meV per magnetic atom, in place of −0.0020.", "In its projected form, r²SCAN sees the spin density only along the direction that is being tested, so a tilt of the spins away from that direction has no exchange field.", "The finest k-mesh has 1,944 points. The directions' energies are summed on it by tetrahedra, which have no smearing but converge more slowly with the k-mesh. The density, the spin and orbital moments and the elements' shares have a Gaussian smearing of 0.1 eV. The PAW data and the cutoff, of 429 eV, are the defaults of the DFT code."]}, "run_times": {"this_property": ["r²SCAN single point (12 atoms, 243 k-points, spin-polarised): 33 s on 4 vCPUs (Intel Xeon).", "NumPy and SciPy, dipolar sum over the spin density: 8 s on 4 vCPUs (Intel Xeon).", "r²SCAN single point with force-theorem magnetic anisotropy, continued from the converged state (12 atoms, 243 k-points, 1,944-point k-mesh for the non-self-consistent bands, spin-polarised): 4.8 min on 4 vCPUs (Intel Xeon).", "Together these used 22 vCPU-minutes."]}}